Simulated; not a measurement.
{"formula": "Ba2YSbO6", "space_group": "Fm-3m", "property": "electric field gradients and quadrupole couplings", "method": {"name": "r²SCAN", "program": "dft", "known_error": "In our tests on 74 crystals, 83 quadrupole couplings of various elements lay typically 10% from the measured ones, and within 25% four times in five, though small ones can be far off."}, "notes": ["The gradients are for atoms at rest. Vzz is the tensor's principal value of largest size. A coupling is the size of eQVzz/h, for the isotope's tabulated quadrupole moment Q (Stone, IAEA, INDC(NDS)-0833, 2021).", "Spin–orbit coupling is left out, which can move the gradients at and beside Sb. In our tests it moved some heavy elements' by next to nothing, and Bi's in Bi₂Se₃ by over half.", "The remaining notes are on the crystal's structure and ground state.", "The gap in r²SCAN is typically 20 to 30% too narrow, by our tests."], "structure": {"cell": {"a": 8.434}, "sites": [["Ba", "8c", 0.25, 0.25, 0.25], ["Y", "4a", 0, 0, 0], ["Sb", "4b", 0.5, 0.5, 0.5], ["O", "24e", 0.2639, 0, 0]], "relaxed_in": "r²SCAN", "starting_structure": "a guess, made by putting other elements into a known structure and scaling its cell"}, "values": {"sites": {"Ba": {"Vzz_1e21_V_per_m2": 0.0}, "Y": {"Vzz_1e21_V_per_m2": 0.0}, "Sb": {"Vzz_1e21_V_per_m2": 0.0}, "O": {"Vzz_1e21_V_per_m2": 6.53, "asymmetry": 0.0, "Vzz_axis": "along ⟨100⟩ (along its bonds to Sb and Y)", "isotope": "17O", "quadrupole_coupling_size_MHz": 4.04, "highest_NQR_line_MHz": 1.21}}}, "ground_state": {"method": "r²SCAN", "program": "dft", "energy_above_hull_meV_per_atom": 0, "magnetic_order": "none"}, "notes_on_the_results": {"notes": ["Among the atoms of O, Vzz lies along 3 different directions.", "By Löwdin's projections, O's p orbital along the axis of Vzz holds 1.56 electrons, and the two across it 1.75 each on average. These counts move charge from anions to cations, so they compare only between sites with like neighbours, and to about 0.03 electron. In our tests an imbalance of under 0.2 electron followed the gradient poorly.", "The remaining notes are on the crystal's structure and ground state.", "The crystal's relaxation began in space group R-3 with 10 atoms in the primitive cell, and ended within 0.03 Å of the higher symmetry of space group Fm-3m."]}, "run_times": {"this_property": ["r²SCAN single point with electric field gradients (10 atoms, 320 k-points): 16 s on 4 vCPUs (Intel Xeon).", "r²SCAN single point (10 atoms, 320 k-points): 26 s on 4 vCPUs (Intel Xeon).", "Together these used 2.8 vCPU-minutes."]}}